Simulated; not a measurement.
{"formula": "Pt7ZnGe2", "space_group": "I4/mmm", "property": "orbital make-up of the electronic states", "method": {"name": "r²SCAN, with Löwdin's projections of the states", "program": "our DFT code", "known_error": "In our tests on 61 crystals, our DFT code and VASP agreed within 0.05 eV on a centre and 1 point on a share nine times in ten, but another choice of orbitals often changes a share by 10 to 60% of itself, and typically moves a centre by 0.1 eV, or by 0.3 for an early metal's d and 0.7 for a metal's p."}, "notes": ["Our DFT code projects the states on free atoms' orbitals, made orthogonal by Löwdin's method, and our own script averages over energy, so counts and shares are approximate.", "A shell's centre is the mean energy of the middle 80% of its filled states, over all its element's atoms, and its marks are the means around their 10% and 90% points. Its count includes its share of the bonds, so a formally empty shell has one too.", "In our tests against measurement (in arXiv:1505.05245 and arXiv:2007.11150), r²SCAN put the d states of Zn and Cd 1.6 to 3.2 eV too high.", "Energies are from the Fermi level, and states are counted down to −12 eV, or −17 for Zn 3d, Ge 4s and Ge 4p. A shell may have gaps between its marks, so its centre is a mean and needn't be a level. Weight in a distant band can pull a mark far out, and the centre too.", "Densities of states are of both spins, and are converged to about 5%, except beside narrow peaks and in dips. Those at the Fermi level are averaged over about 0.1 eV, so beside a steep edge they take in its tail.", "The rest of the states lies in shells that aren't named, such as most elements' outer s, or in no orbital, as between the atoms. Most metals' empty p shells aren't projected on, so their neighbours' counts and shares take in part of that weight.", "These states are calculated without spin–orbit coupling, which would split Pt 5d."], "values": {"filled_shells": {"Pt 5d": {"electrons_per_atom": 9.1, "centre_eV": -3.4, "lower_mark_eV": -6.0, "upper_mark_eV": -1.2}, "Zn 3d": {"electrons_per_atom": 10.0, "centre_eV": -7.05, "lower_mark_eV": -7.3, "upper_mark_eV": -6.0}, "Ge 4s": {"electrons_per_atom": 1.4, "centre_eV": -10.23, "lower_mark_eV": -11.7, "upper_mark_eV": -3.2}, "Ge 4p": {"electrons_per_atom": 2.8, "centre_eV": -5.16, "lower_mark_eV": -7.4, "upper_mark_eV": -1.3}}, "states_at_the_fermi_level_per_eV_per_atom": 0.47, "mean_states_per_eV_per_atom_in_ranges_from_the_fermi_level": {"−1.5 to 0 eV": 0.7, "−0.3 to 0 eV": 0.46, "0 to 0.3 eV": 0.41, "0 to 1.5 eV": 0.32}, "shares_at_the_fermi_level_percent": {"Pt 5d": 70, "Ge 4p": 10, "Ge 4s": 2, "the rest": 18}, "states_at_the_fermi_level_per_eV_per_atom_of_its_element": {"Pt 5d": 0.47, "Zn 3d": 0.009, "Ge 4s": 0.053, "Ge 4p": 0.24}}, "structure": {"cell": {"a": 3.992, "c": 19.917}, "sites": [["Pt", "2a", 0, 0, 0], ["Pt", "4d", 0, 0.5, 0.25], ["Pt", "8g", 0, 0.5, 0.0969], ["Zn", "2b", 0, 0, 0.5], ["Ge", "4e", 0, 0, 0.1725]], "relaxed_in": "r²SCAN", "starting_structure": "a calculated one from the Alexandria database"}, "ground_state": {"method": "r²SCAN", "program": "our DFT code", "energy_above_hull_meV_per_atom": 7, "magnetic_order": "none"}, "notes_on_the_results": {"notes": ["Within 1.5 eV of the Fermi level the density of states, per eV and atom and averaged over about 0.1 eV, is highest (1.43) at the lower end of that range. Within 1.5 eV of the Fermi level it is lowest (0.23) at +0.70 eV."]}, "run_times": {"this_property": ["Our DFT code, r²SCAN single point with density of states (10 atoms, 9×9×9 k-mesh, 17×17×17 k-mesh for the density of states): 37 s on 16 vCPUs (AMD EPYC)."]}}